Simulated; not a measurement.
{"formula": "C10H12CuN4O4", "space_group": "P2_1/c", "property": "refractive index and optical absorption", "method": {"name": "r²SCAN+rVV10 by independent particles, moved to HSE06's gap, without excitons, local fields, phonons or spin–orbit coupling", "program": "dft", "known_error": "We have no test on magnets, and in our tests on 54 other crystals with direct gaps over 1.2 eV, it missed the refractive index measured below the gap by 3% on average."}, "notes": ["The onsets share the error of HSE06's gap. In our tests on nine magnetic oxides of copper, HSE06's gap was always wider than the measured one, by 1.4 eV on average.", "The remaining notes are on the crystal's structure and ground state.", "r²SCAN binds monovalent Cu in oxides too weakly against divalent Cu and the metal, by about 0.1 eV for each Cu atom in our test against measurement. So it makes Cu₂O unstable against CuO and Cu, though the real one is stable.", "Without a U, the gap in r²SCAN+rVV10 of a compound with moments on an open d shell can be several times too narrow.", "r²SCAN+rVV10 can choose the wrong magnetic order, or give one to a crystal that really has none."], "caution": "Some of these results are doubtful; see the notes after them.", "values": {"refractive_index_at_long_wavelengths": 1.65, "electronic_permittivity": 2.71, "refractive_index_at_589_nm": 1.67, "refractive_index_at_589_nm_by_polarisation": {"at 41° from a": 1.58, "along b": 1.66, "at 33° from c": 1.75}, "birefringence_at_long_wavelengths": 0.156, "birefringence_at_589_nm": 0.167, "abbe_number": 45, "onset_of_direct_absorption_at_1_per_μm_eV": 4.21, "onset_above_band_gap_eV": 0.0, "onset_of_direct_absorption_at_10_per_μm_eV": 4.21, "direct_absorption_at_589_nm_per_μm": 0, "efficiency_of_an_ideal_solar_cell_0.5_μm_thick_by_direct_absorption_percent": 0.0}, "structure": {"cell": {"a": 4.716, "b": 13.313, "c": 9.261, "beta": 97.61}, "sites": [["Cu", "2a", 0, 0, 0], ["C", "4e", 0.025, 0.0086, 0.2925], ["C", "4e", 0.0757, 0.5308, 0.0624], ["C", "4e", 0.2541, 0.202, 0.0792], ["C", "4e", 0.4358, 0.7205, 0.5768], ["C", "4e", 0.4509, 0.2302, 0.534], ["O", "4e", 0.1322, 0.5451, 0.3191], ["O", "4e", 0.2443, 0.542, 0.7851], ["N", "4e", 0.2472, 0.1176, 0.0007], ["N", "4e", 0.4369, 0.1305, 0.9059], ["H", "4e", 0.0401, 0.611, 0.0408], ["H", "4e", 0.1151, 0.2092, 0.1622], ["H", "4e", 0.3073, 0.5201, 0.0747], ["H", "4e", 0.2771, 0.7422, 0.6446], ["H", "4e", 0.4886, 0.0739, 0.8394], ["H", "4e", 0.5093, 0.1568, 0.5773]], "relaxed_in": "r²SCAN+rVV10", "starting_structure": "a measured one from the Crystallography Open Database"}, "ground_state": {"method": "r²SCAN+rVV10", "program": "dft", "energy_above_hull_meV_per_atom": 228, "magnetic_order": "antiferromagnetic"}, "notes_on_the_results": {"notes": ["Every transition is moved up by 2.32 eV, which makes the least direct gap 4.21 eV, as in HSE06. That is also its band gap.", "The transition across r²SCAN+rVV10's least direct gap is weak: its Kane energy 2|p|²/m is 0.09 eV, as a mean over polarisations. Several states lie at each end, and the Kane energy is summed over those at one end. The first transition at that point whose mean Kane energy is 1 eV or more lies 2.95 eV higher. But absorption is strong just above that gap, so the transition across the least direct gap doesn't describe the edge.", "Some polarisation reaches 1 per μm at 4.21 eV, but from 4.31 to 5.32 eV none does, and only at 6.80 eV do they all. The first polarisation lies along c and the last along b, 90° apart. In between, the strongest absorption falls back to 0.00 per μm, at 4.42 eV.", "Up to 11 eV, the mean ε₂, smoothed, has peaks of 0.91 at 6.0 eV, 2.8 at 7.9 eV and 2.8 at 9.3 eV.", "The shift exceeds the gap that it corrects, so the strength of the absorption near the edge is uncertain. Where that absorption is strong, the index is uncertain too, even at long wavelengths. In a magnet one shift for all transitions is crude, and those within an ion's own shell, which colour many such crystals, are missing. Local fields would lower the index and the absorption most for light polarised perpendicular to its chains.", "A weaker band lies below the main absorption, and the onset at 1 per μm may be either's.", "The remaining notes are on the crystal's structure and ground state.", "Its volume ends 6% smaller than in the measured structure from which it began. The calculation leaves out thermal and zero-point expansion."]}, "run_times": {"this_property": ["HSE06 single point with band energies (124 atoms, 4 k-points, bands at 6 k-points, spin-polarised): 5.1 min on 32 vCPUs (AMD EPYC).", "r²SCAN+rVV10 single point with independent-particle optics (124 atoms, 48 k-points, 286 empty bands, spin-polarised): 86 min on 32 vCPUs (AMD EPYC).", "r²SCAN+rVV10 single point with independent-particle optics (124 atoms, 48 k-points, 1 k-point for the optics, 157 empty bands, spin-polarised): 12 min on 16 vCPUs (AMD EPYC).", "Together these used 52 vCPU-hours."]}}